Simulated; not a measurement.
{"formula": "CsNaLiP", "space_group": "R3m", "property": "refractive index and optical absorption", "method": {"name": "r²SCAN+rVV10 by independent particles, moved to HSE06's gap, without excitons, local fields, phonons or spin–orbit coupling", "program": "dft", "known_error": "In our tests on 54 crystals with direct gaps over 1.2 eV, it missed the refractive index measured below the gap by 3% on average, while Abbe numbers were about a quarter too high, and absorption near the edge was often only half the measured."}, "caution": "The crystal's structure or ground state is in some doubt; see the notes after the results.", "structure": {"cell": {"a": 4.618, "c": 19.536}, "sites": [["Cs", "3a", 0, 0, 0], ["Na", "3a", 0, 0, 0.1776], ["Li", "3a", 0, 0, 0.464], ["P", "3a", 0, 0, 0.7972]], "relaxed_in": "r²SCAN+rVV10", "starting_structure": "a calculated one from the Alexandria database"}, "values": {"refractive_index_at_long_wavelengths": 2.5, "electronic_permittivity": 6.24, "refractive_index_at_589_nm": 3.03, "refractive_index_at_589_nm_by_polarisation": {"across c": 2.91, "along c": 3.28}, "birefringence_at_long_wavelengths": 0.114, "birefringence_at_589_nm": 0.373, "abbe_number": null, "onset_of_direct_absorption_at_1_per_μm_eV": 0.81, "onset_above_band_gap_eV": 0.08, "onset_of_direct_absorption_at_10_per_μm_eV": 2.15, "direct_absorption_at_589_nm_per_μm": 7.9, "efficiency_of_an_ideal_solar_cell_0.5_μm_thick_by_direct_absorption_percent": 21.6}, "ground_state": {"method": "r²SCAN+rVV10", "program": "dft", "energy_above_hull_meV_per_atom": 62, "magnetic_order": "none"}, "notes_on_the_results": {"notes": ["Every transition is moved up by 0.32 eV, which makes the least direct gap 0.77 eV, as in HSE06. The band gap in HSE06 is 0.73 eV, and without phonons nothing is absorbed between the two.", "The transition across r²SCAN+rVV10's least direct gap, at Γ, is allowed: its Kane energy 2|p|²/m is 1.21 eV, as a mean over polarisations (1.8 across c and 0.00 along c). That is summed over the 2 transitions within about 0.03 eV of the lowest.", "Some polarisation reaches 1 per μm at 0.79 eV, and at 1.30 eV all of them do, a spread of 0.51 eV. By axis, it is first reached at 0.79 eV across c and 1.30 eV along c.", "Up to 8 eV, the mean ε₂, smoothed by 0.1 eV, has 5 peaks, of which the lowest in energy and the most prominent are 6.7 at 2.7 eV, 4.8 at 3.6 eV, 7.3 at 4.5 eV and 6.7 at 5.4 eV.", "Light of 589 nm lies above the direct gap, so the index there is the real part of a complex one, which we haven't tested and which can change fast with the wavelength. The mean index doesn't rise from 656 nm to 486, where it is 2.81 and 2.68, so it has no Abbe number.", "Sunlight (AM1.5G) offers 59.0 mA/cm² above the band gap of 0.73 eV, of which a film 500 nm thick on a mirror, with no reflection at its front, absorbs 52.4. With only the radiative loss of a perfect absorber with that gap, a film's efficiency would be 21.6%.", "The onsets share the error of HSE06's gap. In our tests on 27 semiconductors to which it gave under 1 eV, HSE06 missed the measured gap by 0.2 eV on average.", "The remaining notes are on the crystal's structure and ground state.", "In r²SCAN+rVV10, a gap as narrow as this crystal's is often half the real one, or less."]}, "run_times": {"this_property": ["HSE06 single point with band energies (4 atoms, 196 k-points, bands at 2 k-points): 29 s on 16 vCPUs (Intel Xeon).", "r²SCAN+rVV10 single point with independent-particle optics (4 atoms, 320 k-points, 35 bands, k·p interpolation between the k-points): 20 s on 4 vCPUs (AMD EPYC).", "r²SCAN+rVV10 single point with independent-particle optics (4 atoms, 320 k-points, 1 k-point for the optics, 6 empty bands): 14 s on 4 vCPUs (AMD EPYC).", "Together these used 10 vCPU-minutes."]}}